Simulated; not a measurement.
{"formula": "CuTi2Se4", "space_group": "C2/m", "property": "orbital make-up of the electronic states", "method": {"name": "r²SCAN, with Löwdin's projections of the states", "program": "our DFT code", "known_error": "In our tests on 61 crystals, our DFT code and VASP agreed within 0.05 eV on a centre and 1 point on a share nine times in ten, but another choice of orbitals often changes a share by 10 to 60% of itself, and typically moves a centre by 0.1 eV, or by 0.3 for an early metal's d and 0.7 for a metal's p."}, "notes": ["Our DFT code projects the states on free atoms' orbitals, made orthogonal by Löwdin's method, and our own script averages over energy, so counts and shares are approximate.", "A shell's centre is the mean energy of the middle 80% of its filled states, over all its element's atoms, and its marks are the means around their 10% and 90% points. Its count includes its share of the bonds, so a formally empty shell has one too.", "Energies are from the Fermi level, and states are counted down to −12 eV, or −17 for Ti 3d and Se 4p. A shell may have gaps between its marks, so its centre is a mean and needn't be a level. Weight in a distant band can pull a mark far out, and the centre too.", "Densities of states are of both spins, and are converged to about 5%, except beside narrow peaks and in dips. Those at the Fermi level are averaged over about 0.1 eV, so beside a steep edge they take in its tail.", "The rest of the states lies in shells that aren't named, such as most elements' outer s, or in no orbital, as between the atoms. Most metals' empty p shells aren't projected on, so their neighbours' counts and shares take in part of that weight.", "These states are calculated without spin–orbit coupling, which would split Se 4p.", "The remaining notes are on the crystal's structure and ground state.", "Without a U, r²SCAN can turn an insulating sulfide or selenide with moments into a metal, as r²SCAN did GaV₄S₈ in our tests, though most such metals had no gap in HSE06 either."], "caution": "The crystal's structure or ground state is in some doubt; see the notes after the results.", "structure": {"cell": {"a": 13.662, "b": 3.611, "c": 6.237, "beta": 116.99}, "sites": [["Cu", "2a", 0, 0, 0], ["Ti", "4i", 0.2499, 0, 0.2374], ["Se", "4i", 0.1227, 0, 0.7858], ["Se", "4i", 0.3736, 0, 0.704]], "relaxed_in": "r²SCAN", "starting_structure": "a calculated one from the Alexandria database"}, "values": {"filled_shells": {"Cu 3d": {"electrons_per_atom": 9.7, "centre_eV": -2.67, "lower_mark_eV": -4.2, "upper_mark_eV": -1.4}, "Ti 3d": {"electrons_per_atom": 2.8, "centre_eV": -2.93, "lower_mark_eV": -7.2, "upper_mark_eV": -0.4}, "Se 4p": {"electrons_per_atom": 4.6, "centre_eV": -3.8, "lower_mark_eV": -5.8, "upper_mark_eV": -1.6}}, "states_at_the_fermi_level_per_eV_per_atom": 0.53, "mean_states_per_eV_per_atom_in_ranges_from_the_fermi_level": {"−1.5 to 0 eV": 0.42, "−0.3 to 0 eV": 0.36, "0 to 0.3 eV": 0.62, "0 to 1.5 eV": 0.89}, "shares_at_the_fermi_level_percent": {"Ti 3d": 79, "Se 4p": 13, "Cu 3d": 3, "the rest": 4}, "states_at_the_fermi_level_per_eV_per_atom_of_its_element": {"Cu 3d": 0.13, "Ti 3d": 1.46, "Se 4p": 0.12}}, "ground_state": {"method": "r²SCAN", "program": "our DFT code", "energy_above_hull_meV_per_atom": 41, "magnetic_order": "antiferromagnetic", "kind_of_order_is_decided_in_this_method": false}, "notes_on_the_results": {"notes": ["Within 1.5 eV of the Fermi level the density of states, per eV and atom and averaged over about 0.1 eV, is highest (1.29) at +0.85 eV. Within 1.5 eV of the Fermi level it is lowest (0.15) at −0.50 eV.", "The remaining notes are on the crystal's structure and ground state.", "Another structure of this formula, one built by analogy with a form of CuTi₂S₄, in space group Fd-3m, lies 37 meV per atom below the crystal.", "The magnetic order is undecided, since the lowest states are too close to rank with confidence. DFT often gives a metal weak moments that the real one lacks, so this one's may not be real."]}, "run_times": {"this_property": ["Our DFT code, r²SCAN single point with density of states (14 atoms, 180 k-points, 1,188-point k-mesh for the density of states, spin-polarised): 2.3 min on 16 vCPUs (AMD EPYC)."]}}